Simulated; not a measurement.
{"formula": "C13H9Cl2N5OS2", "space_group": "P-1", "property": "Bader charges", "method": {"name": "r²SCAN+rVV10, with Bader's analysis of the density", "program": "our DFT code", "known_error": "In our tests on over 100 crystals, our DFT code's and VASP's mean charges of an element differed by 0.01 e in the median, and by about 0.3 e at most, in perchlorates, where our DFT code's match a calculation with all the electrons."}, "notes": ["Sites are numbered by element in the order of the structure's list, and are given only where an element's atoms differ by 0.05 e or more.", "A Bader charge is not an oxidation state: in a salt it's usually smaller, and in an alloy it also counts how the atoms share the space.", "Our own script averages the atoms' charges, and gives any maximum of the density on a bond between two like atoms of a non-metal or metalloid to those atoms.", "The remaining notes are on the crystal's structure and ground state.", "In a crystal of molecules, the gap in r²SCAN+rVV10 was typically 35 to 45% narrower than by G₀W₀ in our tests."], "values": {"mean_charges_e": {"C": 0.34, "H": 0.12, "O": -1.18, "N": -0.87, "S": 0.27, "Cl": -0.23}, "charges_of_unlike_sites_e": {"C1": 0.4, "C2": 0.03, "C3": 0.01, "C4": 0.5, "C5": 1.06, "C6": 0.07, "C7": -0.04, "C8": 1.05, "C9": 0.08, "C10": 0.01, "C11": 0.27, "C12": -0.13, "C13": 1.09, "H1": 0.1, "H2": 0.1, "H3": 0.14, "H4": 0.17, "H5": 0.13, "H6": 0.12, "H7": 0.1, "H8": 0.1, "H9": 0.1, "N1": -0.89, "N2": -0.74, "N3": -0.75, "N4": -0.73, "N5": -1.26, "S1": 0.31, "S2": 0.24}, "mean_basin_volumes_Å3": {"C": 9.1, "H": 6.0, "O": 17.5, "N": 14.1, "S": 24.9, "Cl": 30.0}}, "structure": {"cell": {"a": 7.01, "b": 11.388, "c": 11.369, "alpha": 115.74, "beta": 96.7, "gamma": 105.89}, "sites": [["C", "2i", -0.0155, 0.1364, 0.2183], ["C", "2i", 0.0886, 0.3832, 0.7227], ["C", "2i", 0.119, 0.3806, 0.8443], ["C", "2i", 0.1243, 0.0613, 0.2287], ["C", "2i", 0.144, 0.3291, 0.1669], ["C", "2i", 0.1863, 0.5018, 0.7143], ["C", "2i", 0.2527, 0.5004, 0.9596], ["C", "2i", 0.3015, 0.4866, 0.3671], ["C", "2i", 0.3205, 0.6202, 0.8312], ["C", "2i", 0.3584, 0.6219, 0.956], ["C", "2i", 0.3703, 0.9718, 0.2835], ["C", "2i", 0.4809, 0.7519, 0.2155], ["C", "2i", 0.4881, 0.2573, 0.9186], ["H", "2i", 0.0409, 0.2867, 0.8483], ["H", "2i", 0.1144, 0.8603, 0.7139], ["H", "2i", 0.1107, 0.9194, 0.8861], ["H", "2i", 0.0832, 0.2647, 0.0582], ["H", "2i", 0.1592, 0.5012, 0.6184], ["H", "2i", 0.2787, 0.4983, 0.0546], ["H", "2i", 0.323, 0.6963, 0.2083], ["H", "2i", 0.3994, 0.5857, 0.4536], ["H", "2i", 0.4207, 0.2935, 0.7505], ["O", "2i", 0.3385, 0.1743, 0.9202], ["N", "2i", 0.1005, 0.2788, 0.2515], ["N", "2i", 0.1268, 0.9517, 0.125], ["N", "2i", 0.2023, 0.3786, 0.3813], ["N", "2i", 0.266, 0.8997, 0.1551], ["N", "2i", 0.2701, 0.4617, 0.237], ["S", "2i", 0.2992, 0.1109, 0.3783], ["S", "2i", 0.4405, 0.0705, 0.6496], ["Cl", "2i", 0.0768, 0.7664, 0.4225], ["Cl", "2i", 0.4309, 0.7667, 0.816]], "relaxed_in": "r²SCAN+rVV10", "starting_structure": "a measured one from the Crystallography Open Database"}, "ground_state": {"method": "r²SCAN+rVV10", "program": "our DFT code", "energy_above_hull_meV_per_atom": 358, "magnetic_order": "none"}, "notes_on_the_results": {"notes": ["The basins leave out 2% of the cell, where the density is under 0.001 electrons per bohr³.", "The remaining notes are on the crystal's structure and ground state.", "Its volume ends 6% smaller than in the measured structure from which it began. The calculation leaves out thermal and zero-point expansion."]}, "run_times": {"this_property": ["Our DFT code, r²SCAN+rVV10 single point with Bader charges (64 atoms, 60 k-points): 47 s on 16 vCPUs (Intel Xeon)."]}}